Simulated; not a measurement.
{"step": "NH2* + O* → NH* + OH*", "face": "Co(0001)", "about": "Part of a network of reactions for the thermal atomic layer deposition of Co on itself. The slab was cut from the crystal at rev-vdW-DF2's lattice (a = 2.478, c = 4.003 Å), and is 6.0 Å thick, with its lowest 50% of atoms held. It's a magnet in rev-vdW-DF2, with up to 1.7 μB on an atom, and the learned potentials that proposed its structures take no spin. In rev-vdW-DF2's tests of this slab with Cl, CO and an adatom, a finer k-mesh than the energies' moved an energy of adsorption by up to 0.02 eV (1.2%), a wider cell (where the site was the same) by 0.01 eV (0.7%), and more held layers by 0.02 eV (0.9%), where the percentages are of those energies' mean size. r²SCAN+rVV10 makes the clean slab a stronger magnet than rev-vdW-DF2 does (1.80 μB an atom against 1.67), and can stand apart on it: counted from CH₄ and H₂, it puts a C atom 0.67 eV higher, against at most 0.13 on the pure metals without spin.", "method": "Plane-wave PAW DFT in our DFT code. rev-vdW-DF2 made the structures and vibrations, from starts that learned potentials proposed, and r²SCAN+rVV10, optB88-vdW and RPBE are single points on those structures. optB88-vdW is close kin to rev-vdW-DF2, so their agreement shows little, and RPBE has no dispersion, so it binds large fragments too weakly. A star marks what is adsorbed. Each fragment is alone in its cell on a clean face, where a film that grows is crowded and rough. Energies are electronic, with no zero-point energy unless they say so. The slab is Co64, with its lowest 32 atoms held, in a cell of 0.85 nm² by 22.5 Å, with a dipole correction. Its k-mesh is 2×2 shifted for structures and 3×3 shifted for energies, which are extrapolated from a Gaussian smearing of 0.2 eV. Each energy had a search for lower electronic states. rev-vdW-DF2's also tested for a magnet, and the other methods have spin only where it found one. Wavenumbers are with the slab held still, so by the reduced mass the stretch of a bond to one of its atoms is too low, by up to about half where that atom is much the lighter. Reactants and products are each at their lowest found, and apart, from runs that aren't among those timed here. Atoms count as bonded within 1.22 times the sum of their covalent radii plus 0.1 Å, and hollows of different stacking aren't told apart.", "search": "The learned potential PET-MAD began 18 scans and 40 guesses with the bonds half made, and refined the lowest, which it also tried at 24 other places. Another learned potential climbed from 32 copies of the lowest tops. DFT tried 3 of the lowest paths, and a lower one may exist. Moves between sites and conformers are taken to be faster than the step. One calculator jumped between all these structures, which is the likely cause of any warning on its trajectory's energy.", "known_errors": ["Against 15 barriers of small molecules on Ru, Rh, Ir and NiAl, derived from measurements (three are those of functionals that match molecular beams, one of them RPBE), the mean absolute error was 0.41 eV (46% of the mean size) in rev-vdW-DF2, 0.50 (55%) in r²SCAN+rVV10, 0.35 (39%) in optB88-vdW and 0.16 (18%) in RPBE. On average rev-vdW-DF2 put the 7 from the gas 0.56 eV (77%) too low, the 5 splittings on the surface 0.29 eV (31%) too low and the 3 recombinations 0.28 eV (22%) too high. In rev-vdW-DF2, 29 differences between them of over 0.2 eV (0.87 on average) were 58% off, and 86% had the right sign. So rev-vdW-DF2 missed our pass mark (0.2 eV and 25%, with differences under 50% off and 85% right in sign). RPBE met it. Trends between faces are barely tested. No measured case had a halogen, a precursor or a large ligand, or was on Mo or a silicide.", "A random 162 steps were searched again on PET-MAD alone, about three times as hard and from another seed. In rev-vdW-DF2 its top was over 0.1 eV lower (about 14% of a typical barrier) in 24, and that much higher in 11. Only 10 of the lower ones were converged saddles that lead to the products, and those were at most 0.5 eV lower.", "As a test of the program alone, VASP made r²SCAN+rVV10 single points on the same structures for 1099 steps of smaller fragments without spin. Its barriers differed from our DFT code's by a mean 0.004 eV (0.6% of their mean size), and by at most 0.03."], "outcome": "The top is a saddle that was converged on DFT's forces, with a negative curvature along its mode. DFT relaxations from its two sides gave the structures before and after it. Those could stop at 0.05 eV/Å, so either may be a shelf and no true minimum.", "top_above_the_reactants_eV": {"rev-vdW-DF2": 0.82, "r²SCAN+rVV10": 0.69, "optB88-vdW": 0.89, "RPBE": 0.91, "range": "0.22 eV, 27% of their mean size (0.20 eV without RPBE)"}, "reaction_energy_eV": {"rev-vdW-DF2": -0.16, "r²SCAN+rVV10": -0.19, "optB88-vdW": -0.13, "RPBE": -0.05, "range": "0.14 eV, 106% of their mean size (0.06 eV without RPBE)", "signs": "agree"}, "rates": {"about": "By transition-state theory, at kT/h over the highest in free energy of the top and the two sides, with no tunnelling, diffusion or count of equivalent paths. Where two fragments meet, a constant is per site, and is to be multiplied by both coverages. The adsorbate's atoms vibrate harmonically on a rigid slab, with imaginary modes and those under 50 cm⁻¹ raised to that, which understates the entropy of what is loosely bound.", "°C": [200, 300, 400], "forward": {"rev-vdW-DF2_zero_point_change_to_the_top_eV": -0.16, "rev-vdW-DF2_prefactor_over_the_top_at_300_°C_per_s": "4.5e+12", "log10_rate_constant_per_s": {"rev-vdW-DF2": [5.6, 6.8, 7.7], "r²SCAN+rVV10": [7.0, 8.0, 8.8], "optB88-vdW": [4.8, 6.2, 7.2], "RPBE": [4.7, 6.1, 7.1], "range": [2.3, 1.9, 1.7], "range_without_RPBE": [2.2, 1.8, 1.6]}}, "backward": {"rev-vdW-DF2_zero_point_change_to_the_top_eV": -0.13, "rev-vdW-DF2_prefactor_over_the_top_at_300_°C_per_s": "6.5e+12", "log10_rate_constant_per_s": {"rev-vdW-DF2": [3.7, 5.3, 6.4], "r²SCAN+rVV10": [4.8, 6.2, 7.2], "optB88-vdW": [3.3, 4.9, 6.1], "RPBE": [4.0, 5.6, 6.7], "range": [1.5, 1.3, 1.1], "range_without_RPBE": [1.5, 1.3, 1.1]}}}, "in_rev-vdW-DF2": {"apart": {"NH2*": "N to 2 Co", "O*": "O to 3 Co", "NH*": "N to 3 Co", "OH*": "O to 3 Co"}, "along_the_path": {"before": {"eV_against_the_top_on_the_structures_mesh": -0.88, "parting_N1–H3_Å": 1.03, "forming_H3–O4_Å": 2.55, "bonded": "N to 2 Co; O to 3 Co"}, "top": {"eV_against_the_top_on_the_structures_mesh": 0.0, "parting_N1–H3_Å": 1.35, "forming_H3–O4_Å": 1.22, "bonded": "N to 3 Co; O to 3 Co"}, "after": {"eV_against_the_top_on_the_structures_mesh": -0.88, "parting_N1–H3_Å": 4.04, "forming_H3–O4_Å": 0.97, "bonded": "N to 3 Co; O to 3 Co"}}, "at_the_top": {"bonds_to_the_slab_Å": {"N1–Co(s)": [1.91, 1.98, 2.02], "O4–Co(s)": [1.9, 1.95, 2.08]}, "own_bonds_Å": {"N1–H2": 1.03, "N1–H3": 1.35, "H3–O4": 1.22}, "bader_charge_e": -1.33, "bader_charges_e": {"N1": -1.19, "H2": 0.38, "H3": 0.52, "O4": -1.04}, "work_function_eV": {"clean": 5.21, "with_it": 4.97}, "d_band_centre_of_the_bonded_atoms_when_clean_eV": -1.39, "moment_of_the_cell_μB": {"clean": 106.89, "with_it": 106.85}, "largest_move_of_a_slab_atom_Å": 0.12, "wavenumbers_cm-1": "1485i 234 311 321 447 491 510 638 707 1036 1501 3336", "structure_Å": "N1 0.00 0.00 1.37; H2 -0.13 0.49 2.26; H3 0.62 -1.17 1.66; O4 1.22 -2.19 1.35; Co(s) -1.25 -0.66 0.08; Co(s) 1.40 -0.59 0.03; Co(s) 0.08 1.49 0.07; Co(s) 0.02 -2.88 0.04; Co(s) 2.58 -2.81 0.10"}}, "run_times": ["a search for a fragment's poses with the learned potential PET-MAD (67 atoms): 68 s on 16 vCPUs (AMD EPYC).", "a search for a step's saddles with the learned potential PET-MAD (68 atoms): 419 s on 16 vCPUs (Intel Xeon).", "rev-vdW-DF2 search for a saddle and its ends in our DFT code, with the learned potential PET-MAD choosing the steps, 2 runs (68 atoms): 872 to 889 s each on 16 vCPUs (AMD EPYC, Intel Xeon).", "rev-vdW-DF2 relaxation of a slab in our DFT code (64 atoms): 82 s on 16 vCPUs (Intel Xeon).", "rev-vdW-DF2 single point on a slab in our DFT code, with a search for lower electronic states, 3 runs (64 to 68 atoms): 138 to 294 s each on 16 vCPUs (AMD EPYC, Intel Xeon).", "r²SCAN+rVV10 single point on a slab in our DFT code, with a search for lower electronic states, 2 runs (64 to 68 atoms): 241 to 385 s each on 16 vCPUs (AMD EPYC).", "optB88-vdW single point on a slab in our DFT code, with a search for lower electronic states, 2 runs (64 to 68 atoms): 180 to 277 s each on 16 vCPUs (AMD EPYC, Intel Xeon).", "RPBE single point on a slab in our DFT code, with a search for lower electronic states, 2 runs (64 to 68 atoms): 124 to 249 s each on 16 vCPUs (AMD EPYC, Intel Xeon).", "searches for saddles and their ends with a learned potential, and not DFT (68 atoms): 7 s on one shared H100.", "rev-vdW-DF2 force constants of an adsorbate by finite differences in our DFT code (68 atoms): 386 s on 16 vCPUs (AMD EPYC)."]}